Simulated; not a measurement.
{"material": "amorphous SiO₂/largely crystalline HfO₂ with an oxide layer of 50% Dy and 50% In, at 3.6×10¹⁴ cations/cm²", "family": "thinner and thicker dipole layers between amorphous silica and largely crystalline hafnia", "design": {"dopant": "Dy", "codopant": "In", "share": 50, "cations": 4}, "added_cations_1e14_per_cm2": {"Dy": 1.81, "In": 1.81}, "method": "Learned potentials made this structure. NEP89 quenched the two films, and PET-MAD relaxed them, and then, with every mass set to 25 u, melted the middle of the stack at 5000 K, held it at 3200 K for 4.5 ps, cooled it to 1400 K in 9 ps and then to 100 K, and relaxed it. r²SCAN in our DFT code at 500 eV (PAW, Γ point, dipole correction) then relaxed it for up to 12 steps, towards 0.12 eV/Å. Atoms tagged 0 stayed where the potentials put them, and those tagged 2 moved as one body. The undoped stacks' and crystalline oxides' values were calculated beforehand in our DFT code, with the same PAW files. A threshold shift is the vacuum step of a blank, which is the same stack with a layer of HfO₂, less this stack's. The learned potential is poor for open 4f shells, so it melted Y in place of Dy, and only the DFT relaxation tells the two apart. There Dy is trivalent, with its 4f electrons held in the core, so their levels are left out of the gap. The blank's layer has as many cations as this one. What HSE06 adds to the blank is taken from a blank with eight. No cell was tested for whether bonds still join the silica to the hafnia.", "check_against_measurements": "At this dose the method failed its check. With La, Al and Y, mean shifts from the blank were 0.165 V off, where predicting no shift gives 0.166, though the three came out in the measured order. From the stack with no layer, which wasn't the check's zero, they were 0.05 V off. The measured values were interpolated or scaled from other doses, and the other elements and quantities are unchecked at this one. Measured with Dy alone, in other stacks: about −0.25 V from a 1 nm cap, of which an unknown share reached the interface (Van Elshocht et al., Journal of Vacuum Science and Technology B 27, 209, 2009). No measured shift was compared for In.", "limits": "There is no silicon channel, gate metal or fixed charge, and the layer was put at the interface by hand. The potentials have no explicit long-range electrostatics. PET-MAD's energies favour large dipoles more than r²SCAN's do, so it probably exaggerates differences between layers. The slab's free faces can set its gap. The melt's height is fixed by an assumed volume for each oxide, which the added thickness mostly repeats.", "note": "This is one small glass. Its step scatters from glass to glass by 0.6 to 1.2 V, depending on the layer, so only the mean of many is a prediction. A state's shares are as our DFT code divides it among the atoms, and another division would give other shares.", "caution": "Some of these results are doubtful; see the notes after them.", "zero_of_the_shifts": "The blank only adds HfO₂ to HfO₂, which should shift nothing, yet its vacuum step lies 0.21 ± 0.05 V from that of the stack with no layer, for an unknown cause. So the zero of these shifts is unsure by about that much, and those from the blank were mostly more negative than the measured ones. This layer's mean shift is negative from the blank and positive from the stack with no layer, so the calculation doesn't show which way it moves a threshold.", "threshold_shift_of_all_cells_V": {"mean": -0.118, "standard_error": 0.064, "cells": 128, "mean_from_the_stack_with_no_layer": 0.095}, "r2SCAN": {"vacuum_step_hafnia_less_silica_eV": -1.357, "slab_gap_eV": 4.108, "highest_filled_state_shares": {"O": 0.95, "Si": 0.0, "Hf": 0.05, "Dy": 0.0, "In": 0.0}, "lowest_empty_state_shares": {"O": 0.53, "Si": 0.04, "Hf": 0.12, "Dy": 0.01, "In": 0.29}, "threshold_shift_V": -0.43, "largest_force_left_eV_per_angstrom": 0.08, "dopants": {"Dy": {"effective_coordination_number": 6.2, "oxygen_bond_angstrom": 2.315, "share_of_its_oxygens_on_Si": 0.18, "share_of_its_oxygens_on_Hf": 0.91}, "In": {"effective_coordination_number": 4.92, "oxygen_bond_angstrom": 2.162, "share_of_its_oxygens_on_Si": 0.33, "share_of_its_oxygens_on_Hf": 0.67}}, "Si_O_Si_bridges": 43, "oxygens_on_one_Si": 10, "O_O_bonds": 0}, "structure_from_the_learned_potentials": {"cell_angstrom": [10.5, 10.5, 28.0], "elements": "O O O O O Si Si O Si Si Si Si O O O O O O Si O O O Si O Si Si O Si Si O O O O O O Si O O O O Si O O O O Si Si Si O O O Si Si Si O O O O O O O Si O O O Si O O Si Si O O Hf O O O Hf Hf O O O O Hf O O Hf O O Hf O Hf O O O Hf O O O O O Hf Hf O O O O O O O Hf O O O O O O O Hf Hf Hf Hf O O O O O Hf O O Hf Hf O O Hf Hf O O Hf Hf O Hf Hf O O Dy In O Dy O In O O O O", "tags": "0001110111010010110000111011001110100011000101001010110000100111100011111221121121211121112222111222211222222112111211222111222222121121121112211111111111", "positions_angstrom": [[0.65, 7.372, 8.949], [7.923, 1.244, 9.178], [8.606, 9.774, 6.165], [2.893, 4.977, 16.735], [3.099, 10.347, 11.129], [7.556, 6.977, 10.35], [7.054, 9.508, 6.608], [6.479, 7.952, 11.062], [8.276, 2.809, 9.57], [6.202, 4.391, 11.322], [3.577, 5.791, 7.54], [6.327, 8.408, 12.631], [9.646, 9.429, 8.473], [1.666, 3.479, 5.613], [7.706, 9.212, 12.975], [0.365, 2.667, 7.711], [0.477, 3.566, 12.691], [2.866, 6.067, 11.586], [6.63, 6.561, 7.343], [2.725, 1.775, 7.234], [2.504, 6.864, 6.941], [7.392, 6.573, 8.788], [2.034, 5.568, 15.533], [1.012, 1.384, 11.551], [8.405, 10.098, 14.129], [6.426, 0.661, 8.915], [5.54, 0.431, 10.249], [0.65, 2.944, 11.207], [10.016, 9.482, 6.904], [9.395, 3.806, 5.84], [9.754, 3.001, 10.32], [7.062, 3.18, 10.621], [5.115, 9.499, 12.549], [0.58, 0.2, 6.722], [9.845, 0.131, 13.64], [1.262, 1.297, 7.724], [8.175, 3.65, 8.153], [7.003, 2.709, 5.914], [7.289, 5.591, 11.133], [4.714, 4.482, 10.591], [0.353, 3.848, 6.564], [1.536, 0.612, 9.153], [5.041, 6.431, 7.632], [4.718, 1.532, 12.537], [3.737, 4.37, 6.794], [2.273, 6.603, 12.981], [5.783, 1.675, 6.223], [3.136, 2.977, 6.229], [6.861, 4.217, 18.651], [4.432, 2.27, 5.496], [6.085, 7.338, 13.813], [7.929, 3.869, 6.567], [3.13, 4.889, 10.464], [1.584, 0.125, 10.678], [6.676, 9.743, 8.18], [6.801, 7.912, 6.438], [5.627, 1.62, 7.858], [6.175, 0.134, 5.781], [2.572, 8.046, 13.576], [0.434, 5.36, 7.181], [0.163, 8.031, 6.488], [10.203, 8.468, 9.684], [0.606, 9.322, 10.751], [5.837, 4.324, 12.905], [3.042, 5.668, 14.215], [0.928, 6.899, 7.394], [2.892, 5.455, 8.971], [7.207, 5.324, 6.456], [4.628, 0.234, 11.59], [10.49, 4.774, 13.66], [1.98, 3.711, 10.607], [6.328, 3.19, 15.334], [10.193, 2.713, 17.322], [1.491, 0.161, 20.491], [10.236, 8.266, 22.501], [6.692, 6.679, 18.806], [5.047, 4.632, 14.682], [3.238, 1.578, 20.974], [4.72, 3.526, 17.912], [10.238, 1.373, 18.866], [6.74, 0.208, 22.446], [5.568, 5.792, 16.291], [10.236, 6.826, 20.978], [9.027, 7.672, 10.47], [6.682, 1.28, 18.887], [8.454, 5.426, 18.23], [4.987, 7.941, 20.687], [1.413, 1.29, 16.719], [0.884, 0.718, 14.732], [8.394, 1.434, 17.026], [4.988, 9.414, 22.076], [8.499, 5.413, 20.492], [3.238, 0.209, 22.447], [8.485, 7.939, 20.69], [6.681, 2.684, 17.392], [3.165, 1.235, 18.752], [1.476, 6.993, 16.119], [6.734, 8.267, 22.504], [4.987, 2.692, 20.684], [6.739, 5.457, 22.446], [4.988, 4.164, 22.075], [3.228, 2.626, 17.023], [3.758, 3.11, 15.073], [10.241, 5.458, 22.451], [3.238, 5.459, 22.449], [3.239, 8.269, 22.502], [8.499, 0.161, 20.492], [1.49, 5.411, 20.492], [10.24, 0.207, 22.449], [1.47, 5.384, 18.444], [10.113, 9.427, 18.068], [8.488, 2.69, 20.689], [3.275, 6.363, 18.88], [8.607, 6.748, 16.664], [5.004, 1.262, 16.64], [1.487, 7.939, 20.691], [4.758, 8.861, 16.073], [2.882, 8.894, 15.436], [3.236, 6.829, 20.976], [6.735, 6.828, 20.978], [1.488, 9.414, 22.077], [10.446, 6.78, 18.562], [0.809, 9.425, 15.586], [10.09, 4.321, 18.606], [4.993, 0.165, 20.491], [10.24, 3.017, 22.499], [8.488, 9.413, 22.076], [6.736, 3.018, 22.5], [1.491, 2.69, 20.687], [1.49, 4.163, 22.076], [8.335, 0.007, 18.387], [3.24, 3.017, 22.501], [2.698, 9.285, 17.58], [5.114, 5.479, 18.333], [6.737, 1.58, 20.976], [0.757, 4.659, 15.145], [8.596, 9.09, 15.448], [8.491, 4.163, 22.076], [1.459, 0.079, 18.371], [6.943, 9.292, 17.788], [10.143, 8.037, 16.654], [10.239, 1.576, 20.975], [4.989, 5.414, 20.49], [8.467, 3.861, 16.77], [4.883, 10.112, 18.096], [5.031, 1.295, 14.522], [1.612, 3.405, 17.956], [6.682, 7.788, 15.954], [8.918, 4.656, 13.83], [8.299, 2.873, 14.668], [7.406, 0.907, 14.382], [2.914, 0.246, 14.649], [10.216, 2.288, 15.25], [0.691, 6.167, 13.106]]}, "structure_after_r2SCAN": {"cell_angstrom": [10.5, 10.5, 28.0], "elements": "O O O O O Si Si O Si Si Si Si O O O O O O Si O O O Si O Si Si O Si Si O O O O O O Si O O O O Si O O O O Si Si Si O O O Si Si Si O O O O O O O Si O O O Si O O Si Si O O Hf O O O Hf Hf O O O O Hf O O Hf O O Hf O Hf O O O Hf O O O O O Hf Hf O O O O O O O Hf O O O O O O O Hf Hf Hf Hf O O O O O Hf O O Hf Hf O O Hf Hf O O Hf Hf O Hf Hf O O Dy In O Dy O In O O O O", "tags": "0001110111010010110000111011001110100011000101001010110000100111100011111221121121211121112222111222211222222112111211222111222222121121121112211111111111", "positions_angstrom": [[0.65, 7.372, 8.949], [7.923, 1.244, 9.178], [8.606, 9.774, 6.165], [2.714, 5.027, 16.518], [3.079, 10.215, 11.006], [7.501, 7.004, 10.331], [7.054, 9.508, 6.608], [6.341, 7.954, 10.938], [8.305, 2.796, 9.552], [6.198, 4.387, 11.241], [3.577, 5.791, 7.54], [6.183, 8.395, 12.509], [9.646, 9.429, 8.473], [1.666, 3.479, 5.613], [7.592, 9.135, 12.83], [0.365, 2.667, 7.711], [0.503, 3.531, 12.606], [2.862, 5.982, 11.492], [6.63, 6.561, 7.343], [2.725, 1.775, 7.234], [2.504, 6.864, 6.941], [7.392, 6.573, 8.788], [1.85, 5.623, 15.331], [1.045, 1.317, 11.588], [8.215, 10.135, 13.927], [6.426, 0.661, 8.915], [5.529, 0.413, 10.217], [0.693, 2.873, 11.15], [10.016, 9.482, 6.904], [9.395, 3.806, 5.84], [9.8, 2.925, 10.272], [7.12, 3.187, 10.617], [5.046, 9.563, 12.514], [0.58, 0.2, 6.722], [9.633, 0.174, 13.391], [1.262, 1.297, 7.724], [8.175, 3.65, 8.153], [7.003, 2.709, 5.914], [7.246, 5.62, 11.11], [4.74, 4.418, 10.462], [0.353, 3.848, 6.564], [1.536, 0.612, 9.153], [5.041, 6.431, 7.632], [4.511, 1.589, 12.344], [3.737, 4.37, 6.794], [2.146, 6.6, 12.784], [5.783, 1.675, 6.223], [3.136, 2.977, 6.229], [6.633, 4.257, 18.388], [4.432, 2.27, 5.496], [5.892, 7.31, 13.655], [7.929, 3.869, 6.567], [3.153, 4.799, 10.403], [1.565, 0.067, 10.652], [6.676, 9.743, 8.18], [6.801, 7.912, 6.438], [5.627, 1.62, 7.858], [6.175, 0.134, 5.781], [2.396, 8.07, 13.317], [0.434, 5.36, 7.181], [0.163, 8.031, 6.488], [10.17, 8.449, 9.676], [0.562, 9.298, 10.747], [5.771, 4.308, 12.79], [2.877, 5.707, 14.046], [0.928, 6.899, 7.394], [2.892, 5.455, 8.971], [7.207, 5.324, 6.456], [4.546, 0.235, 11.492], [10.37, 4.76, 13.451], [2.034, 3.591, 10.53], [6.106, 3.181, 15.113], [9.976, 2.765, 17.03], [1.253, 0.19, 20.196], [9.997, 8.296, 22.207], [6.448, 6.72, 18.494], [4.852, 4.658, 14.483], [3.0, 1.607, 20.68], [4.491, 3.55, 17.661], [10.014, 1.422, 18.572], [6.501, 0.237, 22.151], [5.378, 5.817, 16.056], [9.998, 6.856, 20.683], [8.97, 7.698, 10.465], [6.451, 1.295, 18.605], [8.221, 5.467, 17.933], [4.748, 7.97, 20.393], [1.2, 1.348, 16.423], [0.699, 0.789, 14.413], [8.171, 1.483, 16.746], [4.749, 9.443, 21.782], [8.26, 5.442, 20.197], [2.999, 0.238, 22.153], [8.246, 7.968, 20.395], [6.455, 2.72, 17.146], [2.931, 1.276, 18.477], [1.287, 7.055, 15.875], [6.495, 8.296, 22.209], [4.749, 2.722, 20.39], [6.501, 5.486, 22.152], [4.75, 4.193, 21.78], [3.0, 2.651, 16.766], [3.539, 3.144, 14.829], [10.002, 5.487, 22.157], [3.0, 5.488, 22.154], [3.0, 8.298, 22.207], [8.26, 0.19, 20.197], [1.252, 5.44, 20.198], [10.002, 0.236, 22.154], [1.224, 5.43, 18.176], [9.903, 9.476, 17.805], [8.25, 2.719, 20.394], [3.035, 6.415, 18.609], [8.424, 6.791, 16.376], [4.78, 1.292, 16.406], [1.249, 7.968, 20.396], [4.546, 8.906, 15.842], [2.683, 8.938, 15.184], [2.998, 6.858, 20.682], [6.497, 6.857, 20.683], [1.25, 9.443, 21.782], [10.206, 6.825, 18.307], [0.607, 9.492, 15.3], [9.86, 4.367, 18.313], [4.754, 0.194, 20.196], [10.001, 3.046, 22.204], [8.25, 9.442, 21.782], [6.498, 3.047, 22.206], [1.252, 2.719, 20.393], [1.252, 4.192, 21.782], [8.114, 0.045, 18.091], [3.002, 3.046, 22.206], [2.472, 9.339, 17.311], [4.861, 5.497, 18.065], [6.499, 1.609, 20.681], [0.559, 4.719, 14.973], [8.401, 9.19, 15.287], [8.253, 4.192, 21.781], [1.227, 0.132, 18.079], [6.712, 9.33, 17.541], [9.938, 8.107, 16.382], [10.001, 1.606, 20.68], [4.751, 5.443, 20.196], [8.237, 3.916, 16.481], [4.656, 10.155, 17.851], [4.829, 1.318, 14.314], [1.391, 3.455, 17.694], [6.473, 7.814, 15.785], [8.795, 4.624, 13.502], [8.066, 2.903, 14.392], [7.188, 0.925, 14.106], [2.733, 0.275, 14.399], [9.992, 2.322, 14.966], [0.57, 6.135, 12.853]]}, "notes_on_the_results": {"known_limit": "Where our DFT code holds a lanthanide's 4f shell in the core, it uses pslibrary's PAW files with an added f projector. That projector was set by agreement with VASP, so a repeat in VASP isn't wholly independent. "}, "run_times": ["melt and quench of 2 cells with the learned potential PET-MAD, 64 runs (154 atoms): 1,740 to 5,097 s each on 4 vCPUs (AMD EPYC, Intel Xeon).", "r²SCAN relaxation in our DFT code, 128 runs (154 atoms): 79 to 1,364 s each on 16 vCPUs (AMD EPYC, Intel Xeon).", "HSE06 single point in our DFT code, 4 runs (154 atoms): 399 to 471 s each on 16 vCPUs (AMD EPYC)."]}